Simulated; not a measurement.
{"formula": "Mg5InSn6", "space_group": "Immm", "property": "orbital make-up of the electronic states", "method": {"name": "r²SCAN, with Löwdin's projections of the states", "program": "our DFT code", "known_error": "In our tests on 61 crystals, our DFT code and VASP agreed within 0.05 eV on a centre and 1 point on a share nine times in ten, but another choice of orbitals often changes a share by 10 to 60% of itself, and typically moves a centre by 0.1 eV, or by 0.3 for an early metal's d and 0.7 for a metal's p."}, "notes": ["Our DFT code projects the states on free atoms' orbitals, made orthogonal by Löwdin's method, and our own script averages over energy, so counts and shares are approximate.", "A shell's centre is the mean energy of the middle 80% of its filled states, over all its element's atoms, and its marks are the means around their 10% and 90% points. Its count includes its share of the bonds, so a formally empty shell has one too.", "Energies are from the Fermi level, and states are counted down to −17 eV. A shell may have gaps between its marks, so its centre is a mean and needn't be a level. Weight in a distant band can pull a mark far out, and the centre too.", "Densities of states are of both spins, and are converged to about 5%, except beside narrow peaks and in dips. Those at the Fermi level are averaged over about 0.1 eV, so beside a steep edge they take in its tail.", "The rest of the states lies in shells that aren't named, such as most elements' outer s, or in no orbital, as between the atoms. Most metals' empty p shells aren't projected on, so their neighbours' counts and shares take in part of that weight.", "These states are calculated without spin–orbit coupling, which would split In 5p and Sn 5p.", "The remaining notes are on the crystal's structure and ground state.", "r²SCAN puts grey tin, the reference for Sn, about 0.1 eV per atom too far below white tin, the metal (against the real difference in Mehl et al., arXiv:2010.07168). So a metal's formation energy can be about 0.1 eV too high for each Sn atom, as our fit to measured intermetallics also finds, with a wide scatter. That changes its energy above the hull only where elemental Sn is a competing phase."], "values": {"filled_shells": {"In 5s": {"electrons_per_atom": 1.5, "centre_eV": -4.71, "lower_mark_eV": -9.1, "upper_mark_eV": -0.8}, "In 5p": {"electrons_per_atom": 2.0, "centre_eV": -4.24, "lower_mark_eV": -9.1, "upper_mark_eV": -0.8}, "Sn 5s": {"electrons_per_atom": 1.7, "centre_eV": -7.04, "lower_mark_eV": -9.8, "upper_mark_eV": -2.1}, "Sn 5p": {"electrons_per_atom": 3.1, "centre_eV": -3.07, "lower_mark_eV": -7.1, "upper_mark_eV": -0.7}}, "states_at_the_fermi_level_per_eV_per_atom": 0.36, "mean_states_per_eV_per_atom_in_ranges_from_the_fermi_level": {"−1.5 to 0 eV": 0.39, "−0.3 to 0 eV": 0.36, "0 to 0.3 eV": 0.41, "0 to 1.5 eV": 0.43}, "shares_at_the_fermi_level_percent": {"Sn 5p": 57, "Sn 5s": 10, "In 5p": 5, "In 5s": 3, "the rest": 25}, "states_at_the_fermi_level_per_eV_per_atom_of_its_element": {"In 5s": 0.15, "In 5p": 0.23, "Sn 5s": 0.07, "Sn 5p": 0.41}}, "structure": {"cell": {"a": 4.836, "b": 8.728, "c": 13.664}, "sites": [["Mg", "2a", 0, 0, 0], ["Mg", "4i", 0, 0, 0.3428], ["Mg", "4j", 0.5, 0, 0.1738], ["In", "2d", 0.5, 0, 0.5], ["Sn", "4h", 0, 0.2662, 0.5], ["Sn", "8l", 0, 0.2411, 0.1695]], "relaxed_in": "r²SCAN", "starting_structure": "a calculated one from the Alexandria database"}, "ground_state": {"method": "r²SCAN", "program": "our DFT code", "energy_above_hull_meV_per_atom": 122, "magnetic_order": "none"}, "notes_on_the_results": {"notes": ["Within 1.5 eV of the Fermi level the density of states, per eV and atom and averaged over about 0.1 eV, is highest (0.48) at the upper end of that range. Within 1.5 eV of the Fermi level it is lowest (0.36) at −0.10 eV.", "The remaining notes are on the crystal's structure and ground state.", "The crystal's relaxation began in space group C2/m with 12 atoms in the primitive cell, and ended within 0.03 Å of the higher symmetry of space group Immm."]}, "run_times": {"this_property": ["Our DFT code, r²SCAN single point with density of states (12 atoms, 9×9×9 k-mesh, 16×16×16 k-mesh for the density of states): 77 s on 16 vCPUs (AMD EPYC)."]}}